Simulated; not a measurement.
{"formula": "FeCo2CuN", "space_group": "P4/mmm", "property": "orbital make-up of the electronic states", "method": {"name": "r²SCAN, with Löwdin's projections of the states", "program": "our DFT code", "known_error": "In our tests on 61 crystals, our DFT code and VASP agreed within 0.05 eV on a centre and 1 point on a share nine times in ten, but another choice of orbitals often changes a share by 10 to 60% of itself, and typically moves a centre by 0.1 eV, or by 0.3 for an early metal's d and 0.7 for a metal's p."}, "notes": ["Our DFT code projects the states on free atoms' orbitals, made orthogonal by Löwdin's method, and our own script averages over energy, so counts and shares are approximate.", "A shell's centre is the mean energy of the middle 80% of its filled states, over all its element's atoms, and its marks are the means around their 10% and 90% points. Its count includes its share of the bonds, so a formally empty shell has one too.", "What a shell has below the lowest energy that is counted, as in the 2s bands of N, O and F, is left out, so its count can be short.", "Energies are from the Fermi level, and states are counted down to −12 eV. A shell may have gaps between its marks, so its centre is a mean and needn't be a level. Weight in a distant band can pull a mark far out, and the centre too.", "Densities of states are of both spins, and are converged to about 5%, except beside narrow peaks and in dips. Those at the Fermi level are averaged over about 0.1 eV, so beside a steep edge they take in its tail.", "The rest of the states lies in shells that aren't named, such as most elements' outer s, or in no orbital, as between the atoms. Most metals' empty p shells aren't projected on, so their neighbours' counts and shares take in part of that weight.", "The remaining notes are on the crystal's structure and ground state.", "r²SCAN can give a metal moments that are too large, or that the real one lacks, and can choose the wrong order.", "r²SCAN puts the magnetic metals Cr, Fe and Co too low in energy beside many of their compounds, so this crystal's energy above the hull may be too high."], "structure": {"cell": {"a": 3.715, "c": 3.795}, "sites": [["Fe", "1a", 0, 0, 0], ["Co", "2e", 0, 0.5, 0.5], ["Cu", "1c", 0.5, 0.5, 0], ["N", "1b", 0, 0, 0.5]], "relaxed_in": "r²SCAN", "starting_structure": "a calculated one from the Alexandria database"}, "values": {"filled_shells": {"Fe 3d": {"electrons_per_atom": 6.6, "centre_eV": -3.19, "lower_mark_eV": -5.8, "upper_mark_eV": -0.8}, "Co 3d": {"electrons_per_atom": 7.7, "centre_eV": -2.52, "lower_mark_eV": -5.3, "upper_mark_eV": -0.7}, "Cu 3d": {"electrons_per_atom": 9.8, "centre_eV": -2.9, "lower_mark_eV": -4.0, "upper_mark_eV": -1.7}, "N 2p": {"electrons_per_atom": 4.3, "centre_eV": -7.02, "lower_mark_eV": -8.6, "upper_mark_eV": -2.9}}, "states_at_the_fermi_level_per_eV_per_atom": 0.58, "mean_states_per_eV_per_atom_in_ranges_from_the_fermi_level": {"−1.5 to 0 eV": 0.84, "−0.3 to 0 eV": 0.72, "0 to 0.3 eV": 0.44, "0 to 1.5 eV": 0.65}, "shares_at_the_fermi_level_percent": {"Co 3d": 45, "Fe 3d": 34, "Cu 3d": 7, "N 2p": 5, "the rest": 10}, "states_at_the_fermi_level_per_eV_per_atom_of_its_element": {"Fe 3d": 0.98, "Co 3d": 0.65, "Cu 3d": 0.19, "N 2p": 0.14}}, "ground_state": {"method": "r²SCAN", "program": "our DFT code", "energy_above_hull_meV_per_atom": 108, "magnetic_order": "ferromagnetic"}, "notes_on_the_results": {"notes": ["Within 1.5 eV of the Fermi level the density of states, per eV and atom and averaged over about 0.1 eV, is highest (1.43) at +0.80 eV. It stays above half of that from +0.58 to +1.08 eV. Within 1.5 eV of the Fermi level it is lowest (0.31) at +1.35 eV."]}, "run_times": {"this_property": ["Our DFT code, r²SCAN single point with density of states (5 atoms, 900 k-points, 5,508-point k-mesh for the density of states, spin-polarised): 20 s on 16 vCPUs (AMD EPYC)."]}}